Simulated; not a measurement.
{"formula": "Ba2TaN3", "space_group": "C2/c", "property": "core-level binding energy in X-ray photoemission", "of": {"line": "Ba 3d5/2"}, "method": {"name": "HSE06 without the valence electrons' spin–orbit coupling, with a core electron taken out of one atom in a supercell of 72 atoms, and the valence electrons relaxed (ΔSCF)", "program": "dft", "known_error": "In our tests without moments, this calculation in HSE06 put 15 measured lines of elements past Ti too low by 0.4 to 2.8 eV, and in our runs it put the 3d lines of Ba and Cs about 5 eV below estimates that add r²SCAN's shift to the metal's measured line, so only differences between one element's crystals should be set against measurements."}, "notes": ["The hole leaves the supercell charged. The DFT code adds 0.31 eV for its periodic images, with the electrons' permittivity of 5.5 to 5.8 that it gives in r²SCAN.", "Counted from the valence band's top, an energy tells as much of that top as of the atom's charge, and a spectrum that is counted from the Fermi level would lie higher.", "The sites of Ba are numbered as the structure lists them, and a value without a site is the mean over its atoms.", "The energies are the calculation's own, with no measured line to set their scale. In the supercell, the DFT code's search for a lower state of the electrons was off. Satellites, vibrations and surfaces are left out.", "The remaining notes are on the crystal's structure and ground state.", "One of its competing phases is an azide, and r²SCAN makes azides too stable beside N₂. So an azide can seem stable though the real one would release energy by giving off N₂.", "The gap in r²SCAN is typically 20 to 30% too narrow, by our tests."], "values": {"binding_energy_from_the_valence_band_top_eV": 774.38, "binding_energy_from_the_valence_band_top_by_site_eV": {"Ba1": 774.09, "Ba2": 774.67}, "counted_from": "the valence band's top"}, "structure": {"cell": {"a": 6.171, "b": 11.853, "c": 13.303, "beta": 91.19}, "sites": [["Ba", "8f", 0.2435, 0.1141, 0.4238], ["Ba", "8f", 0.2495, 0.1977, 0.859], ["Ta", "8f", 0.2403, 0.4972, 0.3336], ["N", "4e", 0, 0.0072, 0.25], ["N", "4e", 0, 0.5599, 0.25], ["N", "8f", 0.1911, 0.3428, 0.3713], ["N", "8f", 0.2255, 0.0903, 0.0503]], "relaxed_in": "r²SCAN", "starting_structure": "a calculated one from the Materials Project"}, "ground_state": {"method": "r²SCAN", "program": "dft", "energy_above_hull_meV_per_atom": 0, "magnetic_order": "none"}, "notes_on_the_results": {"notes": ["The same calculation in plain r²SCAN gives a mean of 777.66 eV. Part of that difference is the core's own, and alike in all of the element's crystals."]}, "run_times": {"this_property": ["HSE06 single point (24 atoms, 12 k-points): 21 s on 16 vCPUs (AMD EPYC).", "r²SCAN DFPT permittivity and Born charges with their ground state (24 atoms, 48 k-points, further k-points of its own for the field's response): 40 s on 16 vCPUs (AMD EPYC).", "pydefect, image-charge correction: 2 s on 4 vCPUs (AMD EPYC).", "HSE06 ΔSCF core-level binding energy from a ground state and a spin-polarised core-hole run, 2 runs (72 atoms, 4 k-points): 28 to 41 min each on 32 vCPUs (Intel Xeon).", "r²SCAN single point (24 atoms, 12 k-points): 13 s on 4 vCPUs (AMD EPYC).", "r²SCAN ΔSCF core-level binding energy from a ground state and a spin-polarised core-hole run, 2 runs (72 atoms, 4 k-points): 96 s to 1.8 min each on 16 vCPUs (AMD EPYC).", "Together these used 38 vCPU-hours."]}}